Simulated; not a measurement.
{"formula": "Fe3B", "space_group": "Pnma", "property": "magnetic ground state among collinear orders", "method": {"name": "r²SCAN", "program": "dft", "known_error": "On metals of V to Ni other than oxides and halides in our tests, it told rightly whether a magnet has a net moment or is an antiferromagnet in 82 of 96, made strong magnets' net moments 14% too large on average, and gave moments to 13 of 22 that have no magnetic order."}, "notes": ["The moments are spins alone, and a site's is that within a sphere whose radius is about 0.4 of its atom's shortest bond.", "A label such as Fe1 counts that element's sites, in the structure's order.", "Moments that are too large can reverse the polarisation's sign, as they do in iron.", "r²SCAN puts the magnetic metals Cr, Fe and Co too low in energy beside many of their compounds, so one that has been made can seem unstable, most of all where that element is among its competing phases.", "In our tests r²SCAN made most magnetic metals' net moments too large, a few by over half. A weak moment can be several times too large, and even a large one may not be real."], "caution": "Some of these results are doubtful; see the notes after them.", "structure": {"cell": {"a": 5.491, "b": 6.702, "c": 4.322}, "sites": [["Fe", "4c", 0.0195, 0.25, 0.1087], ["Fe", "8d", 0.176, 0.0552, 0.6459], ["B", "4c", 0.386, 0.25, 0.9209]], "relaxed_in": "r²SCAN", "starting_structure": "a calculated one from the Materials Project"}, "values": {"magnetic_order": "ferromagnetic", "kind_of_order_is_decided_in_this_method": true, "net_moment_μB_per_formula_unit": 7.18, "magnetisation_T": 2.1, "site_moments_μB": {"Fe1": 2.67, "Fe2": 2.39, "B": -0.21}, "spin_polarisation_at_fermi_level_percent": -22, "list_of_orders": [{"order": "parallel spins", "energy_meV_per_magnetic_atom": 0}, {"order": "spins opposed in 1/3 of the Fe2–Fe2 pairs at 2.42 Å and 2/3 of the Fe1–Fe2 pairs at 2.54 Å", "energy_meV_per_magnetic_atom": 254}, {"order": "spins opposed in 1/3 of the Fe2–Fe2 pairs at 2.42 Å and 1/3 of the Fe1–Fe2 pairs at 2.54 Å", "energy_meV_per_magnetic_atom": 276}, {"order": "spins opposed in all of the Fe2–Fe2 pairs at 2.42 Å and 2/3 of the Fe1–Fe2 pairs at 2.54 Å", "energy_meV_per_magnetic_atom": 322}]}, "measured": ["Measured on Fe3B (tetragonal, I-4): saturation magnetisation 1.61 T (298 K).", "Measured on Fe3B (phase not stated): saturation magnetisation 1.6 T (spontaneous magnetisation, approximate)."], "ground_state": {"method": "r²SCAN", "program": "dft", "energy_above_hull_meV_per_atom": 21}, "notes_on_the_results": {"notes": ["By their coarse meshes of k-points, the list's energies can be several meV off.", "The polarisation is averaged over about 0.1 eV, and is negative since it favours the minority spin.", "This is the lowest state found from 16 collinear starts. The list's distances and energies, per Fe, are from rougher runs with fewer k-points, on the structure relaxed from parallel spins. With the two compared states relaxed and with the full k-points, the best other state lies 220 meV per Fe higher. The list leaves out further states, from +299 up."]}}